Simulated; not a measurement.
{"material": "amorphous SiO₂/largely crystalline HfO₂ with an oxide layer of 75% Sc and 25% Ba", "family": "dipole layers between amorphous silica and largely crystalline hafnia", "design": {"dopant": "Ba", "codopant": "Sc", "share": 75}, "added_cations_1e14_per_cm2": {"Ba": 1.81, "Sc": 5.44}, "method": "Learned potentials made this structure. NEP89 quenched the two films, and PET-MAD relaxed them, and then, with every mass set to 25 u, melted the middle of the stack at 5000 K, held it at 3200 K for 4.5 ps, cooled it to 1400 K in 9 ps and then to 100 K, and relaxed it. r²SCAN at 500 eV (PAW, Γ point, dipole correction) then relaxed it for up to 12 steps, towards 0.12 eV/Å. Atoms tagged 0 stayed where the potentials put them, and those tagged 2 moved as one body. The undoped stacks' and crystalline oxides' values were calculated beforehand in the DFT code, with the same PAW files. A threshold shift is the vacuum step of a blank, which is the same stack with a layer of HfO₂, less this stack's.", "check_against_measurements": "This method missed its check: for six elements, differences between mean shifts were 0.32 V off, where 0.25 was allowed and predicting no change gives 0.44. That supports a large change's direction, and not its size. The other quantities are unchecked. No measured shift was compared for Ba. Measured with Sc alone, in other stacks: −0.05 V for a whole film of its oxide, with fixed charge taken out (Adachi et al., ECS Transactions 11(4), 157, 2007).", "limits": "There is no silicon channel, gate metal or fixed charge, and the layer was put at the interface by hand. The potentials have no explicit long-range electrostatics. PET-MAD's energies favour large dipoles more than r²SCAN's do, so it probably exaggerates differences between layers. The slab's free faces can set its gap. The melt's height is fixed by an assumed volume for each oxide, which the added thickness mostly repeats.", "note": "This is one small glass. Its step scatters from glass to glass by 0.6 to 1.2 V, depending on the layer, so only the mean of many is a prediction. A state's shares are as the DFT code divides it among the atoms, and another division would give other shares.", "zero_of_the_shifts": "The blank only adds HfO₂ to HfO₂, which should shift nothing, yet its vacuum step lies 0.26 ± 0.05 V from that of the stack with no layer, for an unknown cause. So the zero of these shifts is unsure by about that much, and those from the blank were mostly more negative than the measured ones.", "threshold_shift_of_all_cells_V": {"mean": -0.555, "standard_error": 0.081, "cells": 128, "mean_from_the_stack_with_no_layer": -0.291}, "r2SCAN": {"vacuum_step_hafnia_less_silica_eV": -1.643, "slab_gap_eV": 4.283, "highest_filled_state_shares": {"O": 0.95, "Si": 0.03, "Hf": 0.0, "Sc": 0.01, "Ba": 0.0}, "lowest_empty_state_shares": {"O": 0.39, "Si": 0.0, "Hf": 0.6, "Sc": 0.01, "Ba": 0.0}, "threshold_shift_V": 0.377, "largest_force_left_eV_per_angstrom": 0.064, "dopants": {"Ba": {"effective_coordination_number": 6.36, "oxygen_bond_angstrom": 2.791, "share_of_its_oxygens_on_Si": 0.5, "share_of_its_oxygens_on_Hf": 0.71}, "Sc": {"effective_coordination_number": 5.06, "oxygen_bond_angstrom": 2.093, "share_of_its_oxygens_on_Si": 0.52, "share_of_its_oxygens_on_Hf": 0.6}}, "Si_O_Si_bridges": 42, "oxygens_on_one_Si": 13, "O_O_bonds": 0}, "structure_from_the_learned_potentials": {"cell_angstrom": [10.5, 10.5, 29.0], "elements": "O O Si O O O O O O Si Si O Si Si Si O O O Si O O O Si O O O Si Si O O Si O O O Si O Si O O Si O O O O O Si O Si O Si Si O O Si Si Si O O O O O Si O O O O Si Si O O O O Hf O O Hf Hf O O Hf O O O Hf O O O O O O O O O Hf O O O Hf Hf O O Hf O Hf O O Hf O Hf O Hf O O O Hf O Hf Hf O O O O O Hf Hf O Hf Hf Hf Hf O O O O O O Hf O O O O Hf O O Sc O O O O Sc Sc O Sc O O O O Ba Sc O O Sc Ba", "tags": "0111101110000010111110111110000101101110001000100110001101101110110101012112212111112221121122221122211112222121211112222211211211111122112222221111111111111111111", "positions_angstrom": [[4.499, 5.243, 8.042], [2.005, 2.809, 9.766], [4.052, 4.438, 15.452], [7.798, 7.102, 17.76], [4.818, 7.018, 9.834], [5.368, 9.921, 7.872], [4.14, 3.006, 14.576], [10.248, 0.337, 13.749], [9.738, 7.066, 10.849], [0.792, 3.009, 8.692], [7.914, 2.068, 6.418], [8.447, 5.785, 8.551], [2.76, 0.124, 5.678], [0.438, 2.083, 5.908], [8.539, 6.18, 10.136], [2.792, 8.955, 5.264], [0.734, 4.217, 11.53], [7.278, 7.04, 10.545], [9.718, 7.937, 12.255], [8.601, 9.159, 12.349], [1.538, 0.278, 11.553], [0.823, 3.657, 5.523], [4.524, 8.624, 12.984], [6.113, 1.229, 9.852], [0.665, 8.612, 12.562], [5.957, 9.335, 10.593], [2.266, 3.924, 10.938], [3.788, 9.513, 8.065], [1.086, 4.467, 7.974], [6.609, 2.054, 5.413], [2.963, 7.455, 6.095], [4.112, 5.305, 14.041], [4.731, 3.863, 5.788], [6.717, 1.3, 12.078], [4.537, 5.423, 9.622], [4.02, 1.155, 5.259], [4.381, 3.891, 13.177], [3.218, 8.888, 12.064], [4.094, 0.793, 11.281], [8.201, 5.135, 7.094], [9.337, 1.757, 5.665], [6.716, 5.608, 6.525], [9.397, 7.142, 13.648], [8.079, 3.522, 7.122], [2.84, 0.066, 7.297], [6.01, 0.874, 8.287], [5.674, 4.423, 10.143], [5.057, 2.26, 5.945], [9.622, 5.495, 6.324], [9.789, 3.592, 11.082], [5.66, 0.282, 11.377], [3.342, 8.028, 7.572], [1.396, 0.926, 5.217], [5.08, 5.308, 6.513], [2.969, 10.167, 11.045], [5.446, 8.016, 15.625], [7.493, 1.018, 7.608], [2.011, 10.418, 14.236], [6.762, 7.307, 14.97], [1.676, 6.366, 6.112], [3.05, 5.173, 10.283], [5.87, 7.733, 10.806], [9.934, 3.007, 9.564], [4.261, 6.503, 5.714], [3.157, 9.616, 9.561], [8.796, 4.707, 16.033], [0.707, 5.04, 6.461], [1.048, 10.15, 12.992], [0.707, 1.94, 7.49], [3.18, 3.462, 12.182], [5.08, 1.998, 7.558], [8.582, 4.728, 10.922], [9.065, 4.634, 22.244], [5.473, 10.08, 20.059], [9.2, 9.281, 16.128], [3.813, 2.047, 23.349], [7.313, 2.048, 23.351], [5.055, 7.175, 16.927], [5.562, 5.996, 23.724], [0.481, 0.197, 15.853], [1.601, 1.727, 16.539], [4.014, 2.145, 17.806], [3.362, 7.692, 18.89], [7.336, 0.913, 19.609], [0.309, 8.77, 21.968], [9.066, 3.191, 23.773], [3.813, 8.769, 21.965], [2.026, 5.26, 20.152], [9.37, 1.624, 16.379], [3.817, 6.048, 21.765], [2.594, 4.573, 16.126], [5.763, 7.274, 19.667], [7.307, 8.768, 21.966], [9.058, 9.882, 22.251], [7.311, 6.049, 21.765], [9.058, 0.748, 23.723], [3.748, 4.519, 18.432], [1.934, 8.933, 18.253], [5.561, 9.886, 22.254], [7.318, 3.519, 21.957], [2.062, 3.189, 23.767], [0.237, 0.947, 19.711], [5.588, 2.074, 19.848], [8.951, 3.286, 17.472], [9.052, 4.778, 20.132], [0.313, 6.05, 21.764], [5.566, 4.636, 22.242], [5.562, 0.751, 23.73], [0.31, 7.293, 23.354], [9.068, 10.146, 20.16], [3.812, 7.294, 23.354], [5.886, 9.446, 16.302], [9.057, 8.437, 23.778], [5.658, 4.79, 20.094], [2.169, 3.253, 17.725], [2.033, 10.103, 20.075], [7.463, 6.108, 19.609], [0.311, 2.046, 23.348], [2.061, 5.994, 23.72], [3.815, 3.518, 21.955], [2.061, 0.747, 23.721], [0.309, 0.799, 21.764], [0.551, 7.367, 18.255], [5.53, 3.479, 18.374], [7.308, 7.293, 23.355], [1.94, 2.116, 19.455], [0.169, 5.865, 19.62], [2.061, 9.881, 22.249], [5.398, 8.762, 18.371], [3.946, 6.018, 19.708], [9.111, 7.301, 19.922], [9.114, 2.08, 19.28], [1.649, 9.076, 16.328], [7.32, 4.549, 18.156], [3.819, 0.799, 21.766], [2.061, 8.437, 23.776], [3.808, 0.952, 19.556], [0.212, 10.218, 18.12], [7.309, 0.799, 21.767], [0.313, 3.519, 21.953], [5.558, 8.44, 23.783], [2.065, 4.633, 22.242], [9.062, 5.996, 23.722], [5.564, 3.193, 23.768], [8.195, 8.642, 14.421], [0.3, 4.233, 18.031], [5.872, 3.771, 12.692], [3.783, 10.048, 18.058], [5.409, 4.462, 16.35], [9.116, 8.634, 18.418], [6.799, 3.154, 11.119], [7.053, 1.99, 17.666], [7.146, 5.74, 16.396], [5.409, 7.434, 12.336], [4.242, 8.26, 14.55], [7.597, 0.13, 14.498], [5.375, 9.988, 12.963], [4.042, 0.63, 15.436], [8.452, 0.707, 12.826], [8.994, 2.533, 11.969], [7.344, 9.851, 18.297], [7.748, 0.357, 16.432], [0.557, 6.308, 15.588]]}, "structure_after_r2SCAN": {"cell_angstrom": [10.5, 10.5, 29.0], "elements": "O O Si O O O O O O Si Si O Si Si Si O O O Si O O O Si O O O Si Si O O Si O O O Si O Si O O Si O O O O O Si O Si O Si Si O O Si Si Si O O O O O Si O O O O Si Si O O O O Hf O O Hf Hf O O Hf O O O Hf O O O O O O O O O Hf O O O Hf Hf O O Hf O Hf O O Hf O Hf O Hf O O O Hf O Hf Hf O O O O O Hf Hf O Hf Hf Hf Hf O O O O O O Hf O O O O Hf O O Sc O O O O Sc Sc O Sc O O O O Ba Sc O O Sc Ba", "tags": "0111101110000010111110111110000101101110001000100110001101101110110101012112212111112221121122221122211112222121211112222211211211111122112222221111111111111111111", "positions_angstrom": [[4.499, 5.243, 8.042], [2.032, 2.765, 9.732], [4.127, 3.963, 15.527], [7.808, 6.647, 17.875], [4.908, 6.924, 9.864], [5.368, 9.921, 7.872], [4.192, 2.602, 14.538], [10.372, 0.079, 13.854], [9.852, 6.893, 10.829], [0.792, 3.009, 8.692], [7.914, 2.068, 6.418], [8.447, 5.785, 8.551], [2.76, 0.124, 5.678], [0.438, 2.083, 5.908], [8.605, 6.058, 10.147], [2.792, 8.955, 5.264], [0.778, 4.152, 11.506], [7.389, 6.954, 10.594], [9.848, 7.735, 12.247], [8.724, 8.942, 12.395], [1.674, 0.161, 11.699], [0.823, 3.657, 5.523], [4.654, 8.458, 13.014], [6.12, 1.178, 9.866], [0.784, 8.429, 12.515], [6.051, 9.228, 10.609], [2.309, 3.833, 10.937], [3.788, 9.513, 8.065], [1.086, 4.467, 7.974], [6.609, 2.054, 5.413], [2.963, 7.455, 6.095], [4.172, 4.937, 14.192], [4.731, 3.863, 5.788], [6.904, 1.102, 12.061], [4.614, 5.334, 9.628], [4.02, 1.155, 5.259], [4.385, 3.592, 13.204], [3.364, 8.744, 12.074], [4.211, 0.678, 11.387], [8.201, 5.135, 7.094], [9.337, 1.757, 5.665], [6.716, 5.608, 6.525], [9.554, 6.892, 13.621], [8.079, 3.522, 7.122], [2.84, 0.066, 7.297], [6.01, 0.874, 8.287], [5.771, 4.33, 10.094], [5.057, 2.26, 5.945], [9.622, 5.495, 6.324], [9.835, 3.478, 11.119], [5.765, 0.138, 11.437], [3.342, 8.028, 7.572], [1.396, 0.926, 5.217], [5.08, 5.308, 6.513], [3.08, 10.064, 11.114], [5.579, 7.597, 15.63], [7.493, 1.018, 7.608], [2.112, 10.012, 14.359], [6.912, 6.895, 15.005], [1.676, 6.366, 6.112], [3.154, 5.068, 10.338], [5.975, 7.624, 10.821], [9.95, 2.942, 9.577], [4.261, 6.503, 5.714], [3.211, 9.612, 9.587], [8.877, 4.269, 16.174], [0.707, 5.04, 6.461], [1.168, 9.916, 13.07], [0.707, 1.94, 7.49], [3.148, 3.304, 12.21], [5.08, 1.998, 7.558], [8.611, 4.599, 10.936], [9.146, 4.041, 22.334], [5.557, 9.496, 20.145], [9.282, 8.849, 16.162], [3.894, 1.455, 23.44], [7.394, 1.456, 23.442], [5.143, 6.704, 16.889], [5.643, 5.404, 23.815], [0.583, -0.267, 15.949], [1.714, 1.213, 16.684], [4.102, 1.613, 17.932], [3.446, 7.109, 18.908], [7.443, 0.382, 19.712], [0.39, 8.178, 22.058], [9.147, 2.599, 23.864], [3.894, 8.177, 22.056], [2.104, 4.673, 20.233], [9.482, 1.174, 16.511], [3.898, 5.456, 21.856], [2.679, 4.022, 16.232], [5.821, 6.71, 19.727], [7.388, 8.176, 22.057], [9.139, 9.29, 22.342], [7.392, 5.457, 21.856], [9.14, 0.156, 23.814], [3.855, 3.997, 18.518], [2.029, 8.383, 18.311], [5.642, 9.294, 22.345], [7.398, 2.927, 22.048], [2.143, 2.597, 23.858], [0.333, 0.385, 19.804], [5.681, 1.51, 19.95], [9.025, 2.817, 17.59], [9.13, 4.216, 20.208], [0.394, 5.458, 21.855], [5.647, 4.044, 22.333], [5.643, 0.159, 23.821], [0.391, 6.7, 23.445], [9.167, 9.576, 20.253], [3.892, 6.702, 23.444], [6.034, 8.99, 16.372], [9.138, 7.845, 23.869], [5.737, 4.229, 20.199], [2.263, 2.746, 17.864], [2.117, 9.517, 20.159], [7.534, 5.575, 19.708], [0.392, 1.454, 23.438], [2.142, 5.402, 23.811], [3.896, 2.926, 22.046], [2.142, 0.155, 23.812], [0.39, 0.207, 21.855], [0.63, 6.832, 18.359], [5.624, 2.939, 18.481], [7.389, 6.701, 23.446], [2.032, 1.55, 19.565], [0.254, 5.303, 19.706], [2.142, 9.289, 22.34], [5.519, 8.22, 18.423], [4.024, 5.476, 19.803], [9.188, 6.746, 20.012], [9.213, 1.525, 19.387], [1.704, 8.546, 16.396], [7.374, 4.075, 18.238], [3.9, 0.207, 21.857], [2.142, 7.844, 23.867], [3.904, 0.379, 19.649], [0.302, 9.678, 18.202], [7.39, 0.207, 21.858], [0.394, 2.927, 22.044], [5.639, 7.848, 23.874], [2.146, 4.041, 22.333], [9.143, 5.404, 23.813], [5.645, 2.601, 23.859], [8.296, 8.306, 14.423], [0.384, 3.706, 18.148], [5.848, 3.51, 12.639], [3.891, 9.497, 18.132], [5.489, 3.914, 16.421], [9.199, 8.11, 18.529], [6.837, 2.994, 11.072], [7.153, 1.509, 17.774], [7.19, 5.286, 16.478], [5.553, 7.29, 12.356], [4.408, 7.992, 14.56], [7.717, -0.193, 14.562], [5.494, 9.83, 13.019], [4.166, 0.239, 15.56], [8.583, 0.504, 12.92], [9.144, 2.387, 12.042], [7.45, 9.358, 18.388], [7.852, -0.093, 16.513], [0.628, 5.889, 15.653]]}, "run_times": ["melt and quench of 2 cells with the learned potential PET-MAD, 64 runs (163 atoms): 2,089 to 5,390 s each on 4 vCPUs (AMD EPYC, Intel Xeon).", "r²SCAN relaxation, 128 runs (163 atoms): 116 to 1,160 s each on 16 vCPUs (AMD EPYC, Intel Xeon).", "HSE06 single point, 4 runs (163 atoms): 442 to 1,558 s each on 16 vCPUs (AMD EPYC, Intel Xeon)."]}